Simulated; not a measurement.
{"formula": "Na2VF5", "space_group": "C2/c", "property": "magnetic ground state among collinear orders", "method": {"name": "r²SCAN+U (U = 1 eV on V)", "program": "dft", "known_error": "On oxides and halides with a U in our tests, it told rightly whether a magnet has a net moment or is an antiferromagnet in 158 of 184, missed measured ordered moments by 0.3 μB on average, and gave an order to 10 of 11 that really have none. Its competing phases and elements may have used any of our builds. Put on one zero, their energies agreed within 0.13 meV per atom in nine of ten, but about one magnetic run in fifty ended in another state."}, "notes": ["The moments are spins alone, and a site's is that within a sphere whose radius is about 0.4 of its atom's shortest bond.", "In our tests on five chlorides and bromides, the gap in r²SCAN with a U was up to 1.5 eV too narrow. We have tested no fluoride, whose gap may be several eV too narrow."], "caution": "Some of these results are doubtful; see the notes after them.", "structure": {"cell": {"a": 11.546, "b": 5.366, "c": 7.445, "beta": 113.45}, "sites": [["Na", "8f", 0.1403, 0.4928, 0.2625], ["V", "4a", 0, 0, 0], ["F", "4e", 0, 0.1558, 0.25], ["F", "8f", 0.0733, 0.305, 0.9634], ["F", "8f", 0.1636, 0.1411, 0.6348]], "relaxed_in": "r²SCAN+U (U = 1 eV on V)", "starting_structure": "a calculated one from the Alexandria database"}, "values": {"magnetic_order": "antiferromagnetic", "kind_of_order_is_decided_in_this_method": true, "net_moment_μB_per_formula_unit": 0.0, "site_moments_μB": {"V": [1.52, -1.52]}, "list_of_orders": [{"order": "spins opposed in all of the V–V pairs at 3.72 Å, none at 5.37 Å, none at 6.11 Å and all at 6.37 Å", "energy_meV_per_magnetic_atom": -0.6}, {"order": "the ground state's order (spins opposed in all of the V–V pairs at 3.72 Å, none at 5.37 Å, all at 6.11 Å and none at 6.37 Å)", "energy_meV_per_magnetic_atom": -0.6}, {"order": "spins opposed in all of the V–V pairs at 3.72 Å, all at 5.37 Å, half at 6.11 Å and half at 6.37 Å", "energy_meV_per_magnetic_atom": -0.6}, {"order": "spins opposed in half of the V–V pairs at 3.72 Å, none at 5.37 Å, half at 6.11 Å and none at 6.37 Å", "energy_meV_per_magnetic_atom": -0.3}, {"order": "parallel spins", "energy_meV_per_magnetic_atom": 0}]}, "ground_state": {"method": "r²SCAN+U", "program": "dft", "energy_above_hull_meV_per_atom": 2}, "notes_on_the_results": {"notes": ["By their coarse meshes of k-points, the list's energies can be several meV off.", "The lowest orders that were compared lie within 1 meV per magnetic atom of each other, so in this method the crystal would order only below about 10 K, if at all, unless other pairs of spins couple more strongly.", "Spins are opposed in all of the V–V pairs at 3.72 Å and in none at 5.37 Å. The spins form alternating (001) layers, 3.4 Å apart.", "This is the lowest state found from ten collinear starts. The list's distances and energies, per V, are from rougher runs with fewer k-points, on the structure relaxed from parallel spins. With the full k-points, and relaxed only where that promised a gain, this state lies 0.6 meV per V below parallel spins. Relaxing this order promised next to no gain, so its structure is the one to which the parallel start relaxed. The list leaves out further states, from −0.3 up.", "The electrons with a U may settle in several states, and this is the lowest that a search found in this cell."]}}